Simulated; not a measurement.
{"formula": "C6H11Cl3O2", "space_group": "P2_1", "property": "effective masses", "method": {"name": "r²SCAN+rVV10 without spin–orbit coupling or phonons, as the bare bands' conductivity masses, averaged over each edge's carriers at 300 K", "program": "The DFT code and BoltzTraP2 26.3.1"}, "notes": ["A carrier's mass is the harmonic mean over directions.", "The distance to the next band is the least at one k-point, among the states within 0.1 eV of the edge.", "A density-of-states mass gives the effective density of states at 300 K, and can lie under the conductivity mass where a band isn't parabolic.", "Values are capped at 50 mₑ. A heavier mass is only rough, and the interpolation's noise can make it far too light.", "Coordinates of k are in the reciprocal axes of the conventional cell.", "The remaining notes are on the crystal's structure and ground state.", "Another structure of this formula, in space group P2_1/c, lies 6 meV per atom below the crystal.", "In a crystal of molecules, the gap in r²SCAN+rVV10 was typically 35 to 45% narrower than by G₀W₀ in our tests."], "caution": "Some of these results are doubtful; see the notes after them.", "values": {"electron_mass_mₑ": 13, "electron_masses_by_direction_mₑ": {"along b": 5.8, "at 37° from the normal to the bc plane": 22, "at 37° from c": "over 50"}, "electron_density_of_states_mass_mₑ": 12, "effective_density_of_conduction_states_at_300_K_per_cm3": 1.1e+21, "conduction_bottom_at": "near k = (0.27, 0, 0.43)", "distance_to_the_next_conduction_band_eV": 0.04, "hole_mass_mₑ": 15, "hole_masses_by_direction_mₑ": {"along b": 11, "at 18° from a": 14, "at 18° from the normal to the ab plane": 29}, "hole_density_of_states_mass_mₑ": 8.4, "effective_density_of_valence_states_at_300_K_per_cm3": 6.1e+20, "valence_top_at": "zone-boundary point k = (0.5, 0, 0)", "distance_to_the_next_valence_band_eV": 0.0}, "structure": {"cell": {"a": 7.838, "b": 5.932, "c": 9.532, "beta": 96.85}, "sites": [["C", "2a", 0.0432, 0, 0.1983], ["C", "2a", 0.0637, 0.626, 0.704], ["C", "2a", 0.1702, 0.8349, 0.2762], ["C", "2a", 0.189, 0.8002, 0.7776], ["C", "2a", 0.2964, 0.9094, 0.6728], ["C", "2a", 0.4285, 0.7586, 0.6175], ["H", "2a", 0.0412, 0.7261, 0.4324], ["H", "2a", 0.0848, 0.3779, 0.3726], ["H", "2a", 0.0409, 0.4126, 0.8831], ["H", "2a", 0.1163, 0.9302, 0.8252], ["H", "2a", 0.1375, 0.4972, 0.655], ["H", "2a", 0.2074, 0.9771, 0.5865], ["H", "2a", 0.2397, 0.749, 0.1997], ["H", "2a", 0.2627, 0.9262, 0.3504], ["H", "2a", 0.3645, 0.6135, 0.5637], ["H", "2a", 0.4786, 0.1987, 0.2966], ["H", "2a", 0.496, 0.8485, 0.5412], ["O", "2a", 0.0443, 0.2333, 0.4074], ["O", "2a", 0.083, 0.6668, 0.3466], ["Cl", "2a", 0.1687, 0.1958, 0.1077], ["Cl", "2a", 0.3243, 0.6735, 0.9216], ["Cl", "2a", 0.3987, 0.1587, 0.7535]], "relaxed_in": "r²SCAN+rVV10", "starting_structure": "a measured one from the Crystallography Open Database"}, "ground_state": {"method": "r²SCAN+rVV10", "program": "dft", "energy_above_hull_meV_per_atom": 160, "magnetic_order": "none"}, "notes_on_the_results": {"notes": ["Electrons, whose edge lies at a point near k = (0.27, 0, 0.43): 5.79 mₑ along b, 22.0 at 37° from the normal to the bc plane and 63 at 37° from c, with a harmonic mean of 12.8. Their density-of-states mass, with all bands and valleys, is 12.2 mₑ. At the edge's own wavevector, the next band lies 0.22 eV higher. Among the states within 0.1 eV of the edge, that vertical distance falls to about 0.04 eV.", "The remaining notes are on the crystal's structure and ground state.", "Its volume ends 7% smaller than in the measured structure from which it began. The calculation leaves out thermal and zero-point expansion."], "on_the_method": {"known_error": "We have no test on crystals of molecules or on bands as narrow as its electrons' and holes', whose masses depend strongly on the functional, and whose real carriers often hop as small polarons."}}, "run_times": {"this_property": ["r²SCAN+rVV10 single point with band energies, 6 runs (44 atoms, 24 k-points): from 16 s (bands at 1 k-point) to 2.9 min (bands at 320 k-points) on 16 vCPUs, summing to 9.5 min.", "BoltzTraP2, band interpolation and Boltzmann transport (44 atoms, 10 bands, 430 irreducible k-points): 6 s on 4 vCPUs (AMD EPYC).", "Together these used 2.5 vCPU-hours."]}}